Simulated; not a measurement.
{"formula": "NaCoF6", "space_group": "R-3m", "property": "magnetic ground state among collinear orders", "method": {"name": "r²SCAN+U (U = 2.3 eV on Co)", "program": "dft", "known_error": "On oxides and halides with a U in our tests, it told rightly whether a magnet has a net moment or is an antiferromagnet in 158 of 184, missed measured ordered moments by 0.3 μB on average, and gave an order to 10 of 11 that really have none. Its competing phases and elements may have used any of our builds. Put on one zero, their energies agreed within 0.13 meV per atom in nine of ten, but about one magnetic run in fifty ended in another state."}, "notes": ["The moments are spins alone, and a site's is that within a sphere whose radius is about 0.4 of its atom's shortest bond.", "In our tests on five chlorides and bromides, the gap in r²SCAN with a U was up to 1.5 eV too narrow. We have tested no fluoride, whose gap may be several eV too narrow."], "caution": "Some of these results are doubtful; see the notes after them.", "values": {"magnetic_order": "antiferromagnetic", "kind_of_order_is_decided_in_this_method": true, "net_moment_μB_per_formula_unit": 0.0, "site_moments_μB": {"Co": [1.52, -1.52], "F": [0.05, -0.05]}, "list_of_orders": [{"order": "the ground state's order (spins opposed in all of the Co–Co pairs at 4.66 Å)", "energy_meV_per_magnetic_atom": -4.4}, {"order": "spins opposed in 2/3 of the Co–Co pairs at 4.66 Å", "energy_meV_per_magnetic_atom": -3.4}, {"order": "spins opposed in half of the Co–Co pairs at 4.66 Å", "energy_meV_per_magnetic_atom": -2.8}, {"order": "spins opposed in 1/3 of the Co–Co pairs at 4.66 Å", "energy_meV_per_magnetic_atom": -2.0}, {"order": "parallel spins", "energy_meV_per_magnetic_atom": 0}]}, "structure": {"cell": {"a": 7.142, "c": 6.474}, "sites": [["Na", "3a", 0, 0, 0], ["Co", "3b", 0, 0, 0.5], ["F", "18h", 0.1143, 0.8857, 0.659]], "relaxed_in": "r²SCAN+U (U = 2.3 eV on Co)", "starting_structure": "a calculated one, made by putting other elements into a structure from the Materials Project or the Crystallography Open Database and relaxing it with the learned potential PET-OMat"}, "ground_state": {"method": "r²SCAN+U", "program": "dft", "energy_above_hull_meV_per_atom": 19}, "notes_on_the_results": {"notes": ["By their coarse meshes of k-points, the list's energies can be several meV off.", "Another structure of this formula, one from OQMD in space group P-1, lies 15 meV per atom below the crystal.", "Spins are opposed in all of the Co–Co pairs at 4.65 Å and in none at 5.97 Å. The spins form alternating (001) layers, 2.2 Å apart.", "This is the lowest state found from ten collinear starts. The list's distances and energies, per Co, are from rougher runs with fewer k-points, on the structure relaxed from parallel spins. With the two compared states relaxed and with the full k-points, this state lies 4.4 meV per Co below parallel spins. The list leaves out the state without moments, which lies at +1127.", "The electrons with a U may settle in several states, and this is the lowest that a search found in this cell. A run that starts from free atoms' orbitals, with high parallel spins, ends instead in a metal with moments of 2.8 μB. That lies 112 meV per atom above the lowest state that a search of the orbitals finds, with both on a starting guess that a learned potential had relaxed and DFT hadn't."]}}